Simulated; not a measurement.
{"formula": "SrFeAlO4", "space_group": "I-4", "property": "lattice thermal conductivity", "of": {"temperature_K": 300}, "method": {"name": "the phonons' Boltzmann equation by relaxation times, with three-phonon and isotope scattering but none by spins, and wave-like tunnelling between branches, on forces from r²SCAN+U", "program": "The DFT code and phono3py 4.13, with our own scripts for the force constants", "known_error": "In our tests near 300 K, some in PBEsol, crystals that were too anharmonic for this method or had imaginary modes came out at 0.3 to 4 times the measured value."}, "notes": ["The crystal is taken as perfectly ordered, and any mixing of its elements on one kind of site, as in a solid solution, would usually lower the conductivity, and greatly if their masses differ widely.", "Wavevectors q are in the reciprocal axes of the conventional cell.", "The remaining notes are on the crystal's structure and ground state.", "In our tests on oxides, the gap in r²SCAN with a U missed measured ones by 0.5 eV on average, and was about as often too wide as too narrow.", "r²SCAN+U can choose the wrong magnetic order, or give one to a crystal that really has none."], "caution": "Some of these results are doubtful; see the notes after them.", "structure": {"cell": {"a": 5.365, "c": 7.281}, "sites": [["Sr", "2a", 0, 0, 0], ["Fe", "2c", 0, 0.5, 0.25], ["Al", "2b", 0, 0, 0.5], ["O", "8g", 0.152, 0.2333, 0.3708]], "relaxed_in": "r²SCAN+U (U = 2.5 eV on Fe)", "starting_structure": "a calculated one from the Alexandria database"}, "values": {"conductivity_W_per_m_K": null}, "ground_state": {"method": "r²SCAN+U", "program": "dft", "energy_above_hull_meV_per_atom": 108, "magnetic_order": "antiferromagnetic"}, "notes_on_the_results": {"notes": ["The conductivity isn't settled, since the fitted force constants give imaginary phonons, among them one of 11i cm⁻¹ at q = (1/9, 2/3, 0) (in the Brillouin zone of I-4), with 70% of its kinetic energy on Sr and 19% on O, so the crystal may be unstable at 0 K in this method, though the error from the fit or the k-points can be as large in a soft mode.", "With the imaginary modes simply left out, phono3py gives 1.4 W/(m K) at 300 K, as a mean over directions, with principal values from 1.0 to 1.6. That is by relaxation times and tunnelling, and without four-phonon scattering. It may be far off, and counts as no value. In our test in DFT, five real crystals with modes of up to 110i cm⁻¹ came out at 0.3 to 1.9 times their measured conductivities.", "The forces are those of the antiferromagnetic state that was calculated, at 0 K. Its spins then have less symmetry than the crystal, so the fit averages the force constants over their domains, and misses the harmonic forces by 0.7%. Heat that the spins carry is left out, and so is their scattering of phonons. That scattering would lower the lattice's part, above all where the spins are disordered. In our test at 300 K, MnF₂, MnO and MnTe, and NiO and Fe₂O₃ with a U, came out at 0.7 to 1.4 times their measured conductivities, but Cr₂O₃ at 3.4 times.", "A separate calculation of its harmonic spectrum, by frozen waves, found no imaginary mode at its own wavevectors."]}, "run_times": {"this_property": ["Drawing of randomly displaced supercells: 2 s on 4 vCPUs (Intel Xeon).", "r²SCAN+U single point, 104 runs (spin-polarised): from 9 s (56 atoms, 4 k-points) to 57 s (70 atoms, 2×2×2 k-mesh) on 16 vCPUs (Intel Xeon), summing to 42 min.", "PBEsol+U single point (14 atoms, 48 k-points, spin-polarised): 18 s on 4 vCPUs (Intel Xeon).", "PBEsol+U single point (14 atoms, 192 k-points, spin-polarised): 9 s on 16 vCPUs (Intel Xeon).", "PBEsol+U relaxation (14 atoms, 48 k-points, spin-polarised, 5 steps): 12 s on 16 vCPUs (Intel Xeon).", "PBEsol+U single point with band energies, 2 runs (14 atoms, 192 k-points, spin-polarised): 22 s (bands at 29 k-points) and 28 s (bands at 79 k-points) on 16 vCPUs (Intel Xeon).", "PBEsol+U DFPT permittivity and Born charges with their ground state (14 atoms, 75 k-points, further k-points of its own for the field's response, spin-polarised): 42 s on 16 vCPUs (AMD EPYC).", "phono3py, harmonic phonons, after a fit of force constants to given forces (7 atoms, 1,694 q-points): 36 s on 16 vCPUs (AMD EPYC).", "phono3py, phonon Boltzmann transport by relaxation times with three-phonon scattering, after a fit of force constants to given forces (7 atoms, 1,694 q-points): 2.2 min on 16 vCPUs (AMD EPYC).", "Together these used 12 vCPU-hours."]}}